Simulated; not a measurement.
{"formula": "Pt3Ge", "space_group": "I4/mcm", "property": "phonon-limited electrical resistivity", "method": {"name": "An attempt at harmonic phonons and their coupling to the electrons by linear response in PBEsol, with spin–orbit coupling", "program": "dft", "known_error": "In our tests on 16 heavy metals it gave 0.6 to 1.3 times the measured resistivities, and typically 0.85 times."}, "notes": ["The second relaxation has no spin–orbit coupling.", "It's in PBEsol since the DFT code's linear response in r²SCAN doesn't take spin–orbit coupling.", "The remaining notes are on the crystal's structure and ground state.", "A real form can lie above another if it is made at high pressure or temperature. DFT can also misrank two forms, as r²SCAN puts rutile above anatase, and hcp Co above bcc."], "caution": "The crystal's structure or ground state is in some doubt; see the notes after the results.", "values": {"resistivity_300K_microohm_cm": null}, "structure": {"cell": {"a": 5.531, "c": 7.988}, "sites": [["Pt", "4a", 0, 0, 0.25], ["Pt", "8h", 0.1914, 0.6914, 0], ["Ge", "4b", 0, 0.5, 0.25]], "relaxed_in": "r²SCAN", "starting_structure": "a calculated one from the Materials Project"}, "ground_state": {"method": "r²SCAN", "program": "dft", "energy_above_hull_meV_per_atom": 13, "magnetic_order": "none"}, "notes_on_the_results": {"notes": ["No value is given. In PBEsol it has an imaginary harmonic phonon, of 3.2i meV at Γ. The crystal may distort, or be held by its atoms' own motion, or the functional may be wrong. A mode this small can also come from too few k-points. Over the two modes of that frequency, Pt has 66% of the atoms' mean square displacement and Ge 34%. That displacement is 57% in the plane of a and b and 43% along c. Of the mean square motion between Pt and its nearest neighbours (Pt and Ge), 30% is along the bonds and the rest across them. The run stops at the first phonon past about 2.5i meV, so any that it hadn't reached may be more strongly imaginary. For the linear response, the crystal was first relaxed again in PBEsol, where its volume is 1.6% smaller.", "The remaining notes are on the crystal's structure and ground state.", "Another structure of this formula, one built by analogy with a form of Pt₃Si, in space group C2/m, lies 11 meV per atom below the crystal.", "Spin–orbit coupling takes the ground state's density of states at the Fermi level from 0.17 to 0.20 per eV per atom."]}, "run_times": {"this_property": ["PBEsol single point, 2 runs (8 atoms): 6 s (75 k-points) and 11 s (9×9×9 k-mesh) on 4 vCPUs (AMD EPYC).", "PBEsol relaxation (8 atoms, 7×7×7 k-mesh, 5 steps): 13 s on 4 vCPUs (AMD EPYC).", "PBEsol+SOC DFPT electron–phonon coupling with its ground state, Boltzmann resistivity and Eliashberg equations, stopped early after an imaginary phonon (8 atoms, 128 k-points, 16-point q-mesh): 3.1 min on 60 vCPUs (Intel Xeon).", "Together these used 3.1 vCPU-hours."]}}